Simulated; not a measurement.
{"formula": "Ta4CuB", "space_group": "P4/mcc", "property": "Bader charges", "method": {"name": "r²SCAN, with Bader's analysis of the density", "program": "our DFT code", "known_error": "In our tests on over 100 crystals, our DFT code's and VASP's mean charges of an element differed by 0.01 e in the median, and by about 0.3 e at most, in perchlorates, where our DFT code's match a calculation with all the electrons."}, "notes": ["A Bader charge is not an oxidation state: in a salt it's usually smaller, and in an alloy it also counts how the atoms share the space.", "Our own script averages the atoms' charges, and gives any maximum of the density on a bond between two like atoms of a non-metal or metalloid to those atoms.", "Electrons between the atoms, as in an electride, count as an atom's unless the density has a maximum there.", "The values leave out spin–orbit coupling."], "values": {"mean_charges_e": {"Ta": 0.64, "Cu": -1.03, "B": -1.54}, "mean_basin_volumes_Å3": {"Ta": 15.7, "Cu": 14.4, "B": 11.2}}, "structure": {"cell": {"a": 6.005, "c": 4.9}, "sites": [["Ta", "8m", 0.1785, 0.3569, 0], ["Cu", "2a", 0, 0, 0.25], ["B", "2c", 0.5, 0.5, 0.25]], "relaxed_in": "r²SCAN", "starting_structure": "a calculated one from the Alexandria database"}, "ground_state": {"method": "r²SCAN", "program": "our DFT code", "energy_above_hull_meV_per_atom": 16, "magnetic_order": "none"}, "run_times": {"this_property": ["Our DFT code, r²SCAN single point with Bader charges (12 atoms, 448 k-points): 67 s on 4 vCPUs (AMD EPYC)."]}}